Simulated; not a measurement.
{"series": "Permittivity and gap: perovskite CaTiO₃ with 2 M for Ti and 1 Ca vacancy in 8 formula units, in the lowest arrangement found, stress-free", "what_changes": "M", "about": "These values are gathered from the members' own records, and the series may have further members that aren't given here. A pair of members is compared in the methods that have both. The methods disagree on it if two put it in opposite orders, each by more than any stated margin, and it's otherwise too close to tell if one is within that margin. Signs are counted likewise. A percentage is null where the mean size is within the margin. Agreement between methods doesn't show that they're right.", "quantities": [{"quantity": "1000 over the mean static permittivity", "methods_and_checks": ["DFT in VASP at 0 K, in small ordered cells, from structures that the learned potential PET-MAD proposed. Each functional has its own relaxations. A ferroelectric cell's permittivity is that of one frozen domain. So a dopant or strain that makes it more polar can lower it here, and yet raise it at room temperature, by bringing the Curie point nearer. No such permittivity has a check against measurements. Of the checks against measurements that bear on such cells, r²SCAN+rVV10 passed 2 and missed 3, as the members' records say. It missed the check of changes with doping and alloying. A doped cell is one arrangement in one shape of cell, either of which can decide the sign of a change. Undoped CaTiO₃'s permittivity in r²SCAN+rVV10 is about 290 to 590 along its axes, against a measured 170 at room temperature (quoted by Železný and others)."], "members": [{"member": "Nb", "note": "By formal charges, its ions' shifts give a polarisation in µC/cm² of 14.6 in r²SCAN+rVV10, 15.3 in PBEsol and 12.6 in the LDA. Its own record lists a doubt.", "r²SCAN+rVV10": 9.3, "PBEsol": 9.3, "LDA": 9.9}, {"member": "Ta", "note": "By formal charges, its ions' shifts give a polarisation in µC/cm² of 13.7 in r²SCAN+rVV10, 14.3 in PBEsol and 12.7 in the LDA. Its own record lists a doubt.", "r²SCAN+rVV10": 10.8, "PBEsol": 9.7, "LDA": 12.3}], "agreement": {"margin": 0.3, "all methods": {"on_each_member's_sign": {"agree": 2, "disagree": 0}, "on_each_pair's_order": {"agree": 1, "disagree": 0}}, "PBEsol against r²SCAN+rVV10": {"on_each_member's_sign": {"agree": 2, "disagree": 0}, "on_each_pair's_order": {"agree": 1, "disagree": 0}, "mean_difference": -0.55, "mean_absolute_difference_as_percent_of_the_mean_size": 5.5, "mean_absolute_difference_in_changes_between_members_as_percent_of_their_mean_size": 73.3}, "LDA against r²SCAN+rVV10": {"on_each_member's_sign": {"agree": 2, "disagree": 0}, "on_each_pair's_order": {"agree": 1, "disagree": 0}, "mean_difference": 1.05, "mean_absolute_difference_as_percent_of_the_mean_size": 10.4, "mean_absolute_difference_in_changes_between_members_as_percent_of_their_mean_size": 60.0}}}, {"quantity": "the permittivity between fields of ±1 MV/cm along the most polarisable axis", "methods_and_checks": ["DFT in VASP at 0 K, in small ordered cells, from structures that the learned potential PET-MAD proposed. Each functional has its own relaxations. Of the checks against measurements that bear on such cells, r²SCAN+rVV10 passed none and missed 1, as the members' records say. A doped cell is one arrangement in one shape of cell, either of which can decide the sign of a change."], "members": [{"member": "Nb", "note": "Its own record lists a doubt.", "r²SCAN+rVV10": 117.0, "PBEsol": 130.0, "LDA": 104.0}, {"member": "Ta", "note": "Its own record lists a doubt.", "r²SCAN+rVV10": 102.0, "PBEsol": 110.0, "LDA": 87.6}], "agreement": {"margin": 3.1, "all methods": {"on_each_member's_sign": {"agree": 2, "disagree": 0}, "on_each_pair's_order": {"agree": 1, "disagree": 0}}, "PBEsol against r²SCAN+rVV10": {"on_each_member's_sign": {"agree": 2, "disagree": 0}, "on_each_pair's_order": {"agree": 1, "disagree": 0}, "mean_difference": 10.5, "mean_absolute_difference_as_percent_of_the_mean_size": 9.6, "mean_absolute_difference_in_changes_between_members_as_percent_of_their_mean_size": 33.3}, "LDA against r²SCAN+rVV10": {"on_each_member's_sign": {"agree": 2, "disagree": 0}, "on_each_pair's_order": {"agree": 1, "disagree": 0}, "mean_difference": -13.7, "mean_absolute_difference_as_percent_of_the_mean_size": 12.5, "mean_absolute_difference_in_changes_between_members_as_percent_of_their_mean_size": 9.3}}}, {"quantity": "the gap, in eV", "methods_and_checks": ["DFT in VASP at 0 K, in small ordered cells, from structures that the learned potential PET-MAD proposed. Each functional has its own relaxations, but for the hybrids and any G₀W₀, which are on the r²SCAN+rVV10 structures. Of the checks against measurements that bear on such cells, HSE06 passed 1 and missed none, as the members' records say. A doped cell is one arrangement in one shape of cell, either of which can decide the sign of a change."], "members": [{"member": "Nb", "note": "Its own record lists a doubt.", "r²SCAN+rVV10": 2.72, "PBEsol": 2.34, "LDA": 2.3, "HSE06": 3.85, "dielectric-dependent hybrid": 3.84}, {"member": "Ta", "note": "Its own record lists a doubt.", "r²SCAN+rVV10": 2.85, "PBEsol": 2.48, "LDA": 2.46, "HSE06": 4.01, "dielectric-dependent hybrid": 4.03}], "agreement": {"margin": 0.02, "all methods": {"on_each_member's_sign": {"agree": 2, "disagree": 0}, "on_each_pair's_order": {"agree": 1, "disagree": 0}}, "PBEsol against r²SCAN+rVV10": {"on_each_member's_sign": {"agree": 2, "disagree": 0}, "on_each_pair's_order": {"agree": 1, "disagree": 0}, "mean_difference": -0.375, "mean_absolute_difference_as_percent_of_the_mean_size": 13.5, "mean_absolute_difference_in_changes_between_members_as_percent_of_their_mean_size": 7.7}, "LDA against r²SCAN+rVV10": {"on_each_member's_sign": {"agree": 2, "disagree": 0}, "on_each_pair's_order": {"agree": 1, "disagree": 0}, "mean_difference": -0.405, "mean_absolute_difference_as_percent_of_the_mean_size": 14.5, "mean_absolute_difference_in_changes_between_members_as_percent_of_their_mean_size": 23.1}, "HSE06 against r²SCAN+rVV10": {"on_each_member's_sign": {"agree": 2, "disagree": 0}, "on_each_pair's_order": {"agree": 1, "disagree": 0}, "mean_difference": 1.14, "mean_absolute_difference_as_percent_of_the_mean_size": 41.1, "mean_absolute_difference_in_changes_between_members_as_percent_of_their_mean_size": 23.1}, "dielectric-dependent hybrid against r²SCAN+rVV10": {"on_each_member's_sign": {"agree": 2, "disagree": 0}, "on_each_pair's_order": {"agree": 1, "disagree": 0}, "mean_difference": 1.15, "mean_absolute_difference_as_percent_of_the_mean_size": 41.3, "mean_absolute_difference_in_changes_between_members_as_percent_of_their_mean_size": 46.2}}}]}